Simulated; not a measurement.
{"formula": "I", "space_group": "Cmce", "property": "relaxed structure and ground state", "method": {"name": "vdW-DF-cx", "program": "VASP 6.6.1", "in_general": "The crystal is relaxed with density functional theory in VASP, a plane-wave PAW code, using vdW-DF-cx, a nonlocal van der Waals functional, with spin. DFT starts from a learned potential's guess (PET-MAD or PET-OMat) where that lies near the starting structure, and from the starting structure too where the guess goes far. A few collinear magnetic orders are tried wherever a moment survives, and the relaxation keeps the starting symmetry unless such an order lowers it. All this is at 0 K, for perfectly ordered crystals, without zero-point energy, spin–orbit coupling or a Hubbard U. VASP gives the energies, forces and stresses, and our own optimiser moves the atoms and the cell, with the stress corrected for the finite cutoff.", "caveats": ["Spin–orbit coupling, which is left out, may narrow this gap. In our tests on 207 iodides, pooled over methods from PBE and r²SCAN to hybrids and G₀W₀, it took 0.2 eV off the gap in the median, and up to 0.5."]}, "structure": {"cell": {"a": 7.232, "b": 4.454, "c": 9.646}, "sites": [["I", "8f", 0, 0.1739, 0.1225]], "relaxed_in": "vdW-DF-cx", "starting_structure": "a measured one from the Crystallography Open Database", "before_relaxation": {"space_group": "Cmce", "cell": {"a": 7.255, "b": 4.795, "c": 9.78}, "sites": [["I", "8f", 0, 0.15, 0.117]]}}, "values": {"volume_Å3_per_atom": 38.84, "density_g_per_cm3": 5.43, "formation_energy_eV_per_atom": 0.0, "band_gap_eV": 0.76, "least_direct_gap_eV": 1.1, "magnetic_order": "none"}, "measured": ["Measured at an unlisted temperature: a = 7.255 Å, b = 4.795 Å and c = 9.780 Å (Harris et al., Journal of the American Chemical Society, 1928; COD 1010091). Cells that old were often given in kX units, and so may be 0.2% too short. The relaxed volume is 8.7% smaller. In the measured cell, the relaxed fractional coordinates put every atom within 0.13 Å of its measured place."], "notes_on_the_results": {"notes": ["Relaxed I: space group Cmce, 4 atoms in the primitive cell, 38.84 Å³ per atom, 5.43 g/cm³", "Neighbours: I has 3 I (1 at 2.83 and 2 at 3.32 Å).", "The strongest bonds, judged by their lengths, form layers, and the shortest contact between those is I–I at 4.25 Å.", "Formation energy: 0.000 eV per atom, from solid I₂ (space group Cmce).", "Magnetism: no moments survive from a start with parallel spins.", "Band gap (vdW-DF-cx): 0.76 eV, indirect, from the zone-boundary point k = (0.5, 0.5, 0.5) to a point near k = (1, 0.13, 0). The least direct gap is 1.10 eV, at a point near k = (0, 0.1, 0). Spin–orbit coupling, which is left out, may narrow this gap. In our tests on 207 iodides, pooled over methods from PBE and r²SCAN to hybrids and G₀W₀, it took 0.2 eV off the gap in the median, and up to 0.5. Here k is in the reciprocal axes of the conventional cell."]}, "run_times": {"this_calculation": ["VASP, vdW-DF-cx single point (4 atoms, 32 k-points, spin-polarised, light settings): 27 s on 16 vCPUs (Intel Xeon).", "The learned potential PET-OMat, finite-difference Hessian to precondition DFT's relaxation, 3 runs (4 atoms): 7 to 11 s each on 4 vCPUs (AMD EPYC), summing to 27 s.", "VASP, vdW-DF-cx relaxation, 3 runs (4 atoms): from 54 s (32 k-points, 5 steps) to 2.7 min (64 k-points, 6 steps) on 16 vCPUs, summing to 5.0 min.", "VASP, vdW-DF-cx single point with band energies (4 atoms, 147 k-points, bands at 295 k-points): 81 s on 16 vCPUs (AMD EPYC).", "Together these used 1.9 vCPU-hours."]}}